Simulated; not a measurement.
{"material": "amorphous Ge₀.₉Al₀.₁O₁.₉₅ on 4H-SiC", "family": "amorphous insulators on GaN and silicon carbide", "design": {"channel": "4H-SiC", "host": "Ge", "guest": "Al", "share": 0.1, "nitrogen": 0}, "what": "one cell of amorphous Ge₀.₉Al₀.₁O₁.₉₅", "formula": "Al4Ge35O76", "method": "Quenched from the melt with the learned potential PET-MAD, which also gave the vibrations, and relaxed with its cell in r²SCAN (our DFT code). The gap with vibrations is from one snapshot, so its difference from the gap at rest is noisy. A gap is at Γ. It passes over one filled level for every 20 anions, and up to as many empty ones that are spread over fewer than ten atoms. The optical permittivity is from r²SCAN in VASP.", "check_against_measurements": {"summary": "Barriers for holes were compared with 18 photoemission values from three groups, mostly of simple oxides on GaN. A change of insulator within one group's values was 0.63 eV off, against 1.03 eV for predicting no change, but among the metal oxides alone it was hardly better than predicting no change. Barriers for electrons failed the same check (1.6 eV off, no better than no change), and oxynitrides, the interface's own dipole and the other properties are unchecked.", "properties": {"barrier for holes": {"bar": "missed, with an error in a change of 0.63 eV, where 0.5 was allowed and predicting no change gives 1.03", "least_change_taken_as_resolved": "0.65 eV"}}, "failed": {"barrier for electrons": "an error in a change of 1.63 eV, against a bar of 0.50 and 1.60 for predicting no change"}}, "caveats": ["The hybrid's gaps of these glasses can miss those of real films by about 2 eV either way. Silica's is 9.9 eV against a measured 8.9 (Afanas'ev and Stesmans, 2000), and MgO's barriers on GaN are 2.3 eV for holes and 0.1 for electrons, against a measured 1.2 and 2.8 (Supardan and colleagues, 2019)."], "caution": "Some of these results are doubtful; see the notes after them.", "quench_ps": 14.7, "partly_crystallised": false, "density_g_cm3": 3.441, "optical_permittivity_zz": 2.503, "gap_ev": {"r2scan": 3.554, "hse06": 4.738, "dielectric_dependent_pbe0": 7.079, "dielectric_dependent_pbe0_with_vibrations": 6.833}, "cations": {"Al": {"anions_around": 4.0, "median_bond_angstrom": 1.74}, "Ge": {"anions_around": 4.029, "median_bond_angstrom": 1.749}}, "largest_force_left_ev_angstrom": 0.036, "structure_from_learned_potential": {"lattice_angstrom": [[12.312, 0.0, 0.0], [0.0, 12.312, 0.0], [0.0, 0.0, 12.312]], "sites_fractional": [["O", 0.2906, 0.0529, 0.376], ["O", 0.8749, 0.0799, 0.7916], ["O", 0.4095, 0.0683, 0.6675], ["O", 0.6372, 0.2064, 0.0533], ["Ge", 0.8388, 0.2653, 0.5827], ["Ge", 0.4871, 0.8194, 0.4197], ["Ge", 0.7059, 0.2058, 0.3883], ["Ge", 0.433, 0.5059, 0.1703], ["O", 0.7661, 0.8713, 0.7795], ["O", 0.9616, 0.6729, 0.7742], ["O", 0.0479, 0.7184, 0.2262], ["Ge", 0.3099, 0.5536, 0.9427], ["O", 0.9664, 0.2765, 0.7905], ["O", 0.3879, 0.4558, 0.8712], ["Ge", 0.9242, 0.1049, 0.4131], ["Ge", 0.9572, 0.8295, 0.0247], ["Ge", 0.1829, 0.1899, 0.8972], ["O", 0.5989, 0.2727, 0.3215], ["O", 0.7553, 0.6084, 0.0486], ["Ge", 0.0573, 0.7717, 0.7513], ["O", 0.5404, 0.922, 0.7927], ["Ge", 0.7097, 0.3924, 0.77], ["O", 0.4834, 0.0393, 0.0337], ["Ge", 0.2601, 0.7954, 0.9408], ["O", 0.167, 0.3333, 0.873], ["O", 0.4068, 0.3104, 0.4658], ["Ge", 0.6575, 0.8947, 0.8688], ["O", 0.8088, 0.744, 0.3624], ["O", 0.8275, 0.8311, 0.0805], ["O", 0.9526, 0.3367, 0.5426], ["O", 0.2982, 0.0028, 0.1485], ["O", 0.0355, 0.5064, 0.1174], ["O", 0.9857, 0.8878, 0.7014], ["Ge", 0.3277, 0.396, 0.5499], ["O", 0.2052, 0.1325, 0.7682], ["O", 0.9147, 0.9659, 0.3741], ["O", 0.3123, 0.9226, 0.9327], ["O", 0.9532, 0.9147, 0.915], ["O", 0.2902, 0.1567, 0.9769], ["Ge", 0.4962, 0.3605, 0.3661], ["Ge", 0.3121, 0.9551, 0.2754], ["Ge", 0.1171, 0.8035, 0.5136], ["O", 0.423, 0.3864, 0.2467], ["Ge", 0.1401, 0.8121, 0.1724], ["O", 0.7852, 0.5076, 0.7589], ["O", 0.874, 0.1276, 0.5461], ["O", 0.3181, 0.5206, 0.4485], ["O", 0.2265, 0.7533, 0.0761], ["Ge", 0.1768, 0.0673, 0.458], ["O", 0.7274, 0.2933, 0.4964], ["Ge", 0.5864, 0.1038, 0.9708], ["Ge", 0.7412, 0.2942, 0.0145], ["O", 0.0633, 0.13, 0.3974], ["O", 0.7061, 0.5578, 0.2679], ["O", 0.0279, 0.4691, 0.7072], ["O", 0.548, 0.1515, 0.8379], ["O", 0.2269, 0.1563, 0.5546], ["O", 0.0721, 0.5491, 0.5003], ["Ge", 0.0412, 0.5773, 0.2377], ["Al", 0.9416, 0.6162, 0.458], ["O", 0.6402, 0.0641, 0.6431], ["Ge", 0.7177, 0.7455, 0.0587], ["O", 0.985, 0.6929, 0.0005], ["Ge", 0.0426, 0.566, 0.9891], ["O", 0.636, 0.7801, 0.949], ["O", 0.8355, 0.1805, 0.3281], ["O", 0.5554, 0.5089, 0.098], ["O", 0.857, 0.2173, 0.9897], ["Ge", 0.303, 0.1609, 0.6729], ["O", 0.4073, 0.7145, 0.4759], ["O", 0.0591, 0.1344, 0.9421], ["O", 0.1355, 0.9417, 0.5136], ["Ge", 0.9361, 0.1711, 0.8814], ["Ge", 0.8605, 0.8538, 0.4375], ["O", 0.5385, 0.9057, 0.5171], ["O", 0.3279, 0.5159, 0.078], ["Al", 0.0586, 0.4216, 0.5738], ["O", 0.1681, 0.5526, 0.9207], ["O", 0.42, 0.6141, 0.2641], ["O", 0.7661, 0.8953, 0.5341], ["O", 0.647, 0.7639, 0.1815], ["Ge", 0.532, 0.0532, 0.7364], ["Ge", 0.4367, 0.413, 0.7467], ["Ge", 0.6912, 0.6953, 0.2968], ["Al", 0.9014, 0.5649, 0.7054], ["Ge", 0.8897, 0.9396, 0.7923], ["Ge", 0.0438, 0.389, 0.8271], ["O", 0.9758, 0.7685, 0.4767], ["O", 0.771, 0.2797, 0.7066], ["O", 0.3589, 0.2974, 0.6824], ["O", 0.1426, 0.7461, 0.6393], ["Ge", 0.6937, 0.5111, 0.1322], ["O", 0.1408, 0.7908, 0.8628], ["O", 0.6903, 0.3692, 0.9077], ["Ge", 0.4447, 0.5964, 0.4038], ["O", 0.7589, 0.3864, 0.1223], ["O", 0.5733, 0.3967, 0.7241], ["O", 0.5843, 0.7137, 0.3886], ["O", 0.3882, 0.4919, 0.6387], ["O", 0.1901, 0.378, 0.5541], ["Al", 0.3441, 0.0313, 0.0197], ["O", 0.1665, 0.5325, 0.2921], ["O", 0.8724, 0.5832, 0.5702], ["O", 0.4344, 0.8865, 0.3081], ["O", 0.968, 0.4699, 0.9158], ["Ge", 0.1894, 0.5789, 0.4222], ["O", 0.0499, 0.8989, 0.1058], ["O", 0.5357, 0.4887, 0.4227], ["Ge", 0.6552, 0.9871, 0.5261], ["O", 0.6598, 0.0719, 0.4132], ["O", 0.9371, 0.5599, 0.329], ["O", 0.1988, 0.8689, 0.2868], ["O", 0.6922, 0.009, 0.9461], ["O", 0.348, 0.6859, 0.9059], ["O", 0.1926, 0.72, 0.4279]]}, "structure_after_r2scan": {"lattice_angstrom": [[12.111, 0.23, -0.06], [0.23, 12.119, -0.486], [-0.06, -0.486, 12.733]], "sites_fractional": [["O", 0.2961, 0.0408, 0.4148], ["O", 0.8593, 0.0702, 0.7885], ["O", 0.4301, 0.0764, 0.6448], ["O", 0.6522, 0.2124, 0.0359], ["Ge", 0.8372, 0.2696, 0.5817], ["Ge", 0.4909, 0.819, 0.4191], ["Ge", 0.7096, 0.1987, 0.3896], ["Ge", 0.4297, 0.4929, 0.1725], ["O", 0.7653, 0.8512, 0.7804], ["O", 0.9747, 0.6712, 0.7831], ["O", 0.0423, 0.7248, 0.2416], ["Ge", 0.3074, 0.5514, 0.9563], ["O", 0.9698, 0.2696, 0.7713], ["O", 0.3812, 0.4562, 0.8684], ["Ge", 0.9334, 0.1023, 0.4194], ["Ge", 0.9339, 0.8345, 0.0261], ["Ge", 0.1922, 0.1861, 0.9055], ["O", 0.6051, 0.2597, 0.3154], ["O", 0.7327, 0.6048, 0.0259], ["Ge", 0.0682, 0.7677, 0.7562], ["O", 0.5379, 0.9207, 0.7733], ["Ge", 0.7113, 0.4045, 0.7718], ["O", 0.4723, 0.0744, 0.0251], ["Ge", 0.2548, 0.7974, 0.9627], ["O", 0.1661, 0.326, 0.8719], ["O", 0.4169, 0.3065, 0.4601], ["Ge", 0.6469, 0.8846, 0.8568], ["O", 0.811, 0.7805, 0.3067], ["O", 0.7965, 0.8359, 0.0618], ["O", 0.9501, 0.338, 0.5414], ["O", 0.3323, 0.0422, 0.1908], ["O", 0.0216, 0.514, 0.1172], ["O", 0.9887, 0.8816, 0.7124], ["Ge", 0.3328, 0.3916, 0.5475], ["O", 0.2911, 0.1368, 0.8113], ["O", 0.9375, 0.9608, 0.3772], ["O", 0.3043, 0.9253, 0.9849], ["O", 0.9463, 0.9133, 0.9206], ["O", 0.2504, 0.1634, 0.0236], ["Ge", 0.4989, 0.352, 0.3592], ["Ge", 0.3116, 0.9645, 0.2917], ["Ge", 0.1102, 0.7977, 0.5219], ["O", 0.4228, 0.3753, 0.2442], ["Ge", 0.1177, 0.8202, 0.1799], ["O", 0.7911, 0.5155, 0.7615], ["O", 0.875, 0.1273, 0.5462], ["O", 0.3186, 0.5147, 0.447], ["O", 0.1988, 0.752, 0.0804], ["Ge", 0.1762, 0.0613, 0.487], ["O", 0.7235, 0.2945, 0.4969], ["Ge", 0.5824, 0.1121, 0.9599], ["Ge", 0.7537, 0.2976, 0.9978], ["O", 0.073, 0.1327, 0.4191], ["O", 0.7147, 0.574, 0.2446], ["O", 0.0373, 0.4629, 0.7072], ["O", 0.5531, 0.1547, 0.8303], ["O", 0.206, 0.1423, 0.6026], ["O", 0.0783, 0.5386, 0.4987], ["Ge", 0.0326, 0.5817, 0.2412], ["Al", 0.945, 0.6056, 0.4681], ["O", 0.6596, 0.0579, 0.6441], ["Ge", 0.6901, 0.7446, 0.0402], ["O", 0.9745, 0.6958, 0.0034], ["Ge", 0.0357, 0.5654, 0.9937], ["O", 0.612, 0.7753, 0.9298], ["O", 0.843, 0.1718, 0.3344], ["O", 0.5498, 0.4934, 0.0984], ["O", 0.8789, 0.2275, 0.9697], ["Ge", 0.3197, 0.1638, 0.6847], ["O", 0.4224, 0.7131, 0.4776], ["O", 0.0709, 0.1115, 0.8891], ["O", 0.1245, 0.9377, 0.5282], ["Ge", 0.9418, 0.1664, 0.8558], ["Ge", 0.8662, 0.8518, 0.4167], ["O", 0.5378, 0.9155, 0.5139], ["O", 0.323, 0.5024, 0.0812], ["Al", 0.0641, 0.4151, 0.5721], ["O", 0.1647, 0.5537, 0.9302], ["O", 0.4149, 0.6061, 0.2691], ["O", 0.772, 0.8875, 0.5163], ["O", 0.62, 0.7658, 0.161], ["Ge", 0.5441, 0.0529, 0.7257], ["Ge", 0.4336, 0.4251, 0.744], ["Ge", 0.6882, 0.7155, 0.2705], ["Al", 0.9077, 0.5668, 0.7096], ["Ge", 0.8834, 0.9288, 0.7986], ["Ge", 0.0444, 0.3835, 0.8198], ["O", 0.9693, 0.7596, 0.475], ["O", 0.7679, 0.286, 0.7013], ["O", 0.3674, 0.3025, 0.6752], ["O", 0.1407, 0.7349, 0.637], ["Ge", 0.6915, 0.5134, 0.1173], ["O", 0.1614, 0.7978, 0.8567], ["O", 0.6948, 0.3753, 0.9016], ["Ge", 0.44, 0.5879, 0.4026], ["O", 0.7724, 0.3925, 0.1066], ["O", 0.5737, 0.4226, 0.7278], ["O", 0.6024, 0.7297, 0.3781], ["O", 0.3807, 0.4977, 0.6389], ["O", 0.196, 0.3625, 0.544], ["Al", 0.3375, 0.0505, 0.0549], ["O", 0.1606, 0.5268, 0.2882], ["O", 0.8815, 0.5814, 0.5791], ["O", 0.4231, 0.8707, 0.3127], ["O", 0.9666, 0.4667, 0.9121], ["Ge", 0.1875, 0.5729, 0.4168], ["O", 0.016, 0.9025, 0.1219], ["O", 0.5415, 0.484, 0.4146], ["Ge", 0.6616, 0.9862, 0.521], ["O", 0.6641, 0.0667, 0.4139], ["O", 0.9342, 0.5655, 0.3355], ["O", 0.1872, 0.8939, 0.28], ["O", 0.6803, 0.0009, 0.9384], ["O", 0.3508, 0.684, 0.9363], ["O", 0.1909, 0.7173, 0.4295]]}, "notes_on_the_results": {"known_limit": "Against 12 measured cases on GaN and SiC, ten of this method's conduction edges were within about 0.8 eV, as often high as low. MgO's was about 3 eV too low, and that of an oxide of Al and Ti 1.5 eV too high. So a change in the barrier for electrons between insulators was no better than predicting none. "}, "run_times": ["r²SCAN and HSE06 on the channel's crystal in our DFT code (8 atoms): 8 s on 16 vCPUs (Intel Xeon).", "melt, quench and vibrations of the glass with PET-MAD, 6 runs (115 atoms): 907 to 3,920 s each on 4 vCPUs (AMD EPYC, Intel Xeon).", "r²SCAN relaxation of the glass in our DFT code, 6 runs (115 atoms): 128 to 476 s each on 16 vCPUs (AMD EPYC, Intel Xeon).", "levels of the glass in our DFT code, once with HSE06 and twice with dielectric-dependent PBE0, 6 runs (115 atoms): 392 to 1,211 s each on 16 vCPUs (AMD EPYC).", "melt and quench of the insulator on the channel with PET-MAD, 10 runs (289 atoms): 684 to 1,157 s each on 16 vCPUs (AMD EPYC, Intel Xeon).", "r²SCAN relaxation of the stack in our DFT code, 10 runs (385 atoms): 258 to 454 s each on 16 vCPUs (AMD EPYC, Intel Xeon)."]}